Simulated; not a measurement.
{"formula": "Ti3SBr7", "space_group": "P3m1", "property": "electric field gradients and quadrupole couplings", "method": {"name": "r²SCAN+U+rVV10 (U = 1.4 eV on Ti)", "program": "dft", "known_error": "In our tests on 74 crystals, none a known magnet or with a U, 83 quadrupole couplings lay typically 10% from the measured ones, but small ones can be far off, and in four salts with nearly degenerate d orbitals Fe's Mössbauer splittings were mostly 1.6 to 3 times too large."}, "notes": ["The gradients are for atoms at rest. Vzz is the tensor's principal value of largest size. A coupling is the size of eQVzz/h, for the isotope's tabulated quadrupole moment Q (Stone, IAEA, INDC(NDS)-0833, 2021). A site's number counts its element's sites in the structure's order.", "The gradients are those of the magnetic state, whose order, uneven filling of the orbitals or slight distortion can give a site a gradient or an asymmetry that the structure's symmetry forbids. Where it makes a site's atoms differ, the largest is given. An NQR line leaves out the hyperfine field of that order, which would split it.", "The remaining notes are on the crystal's structure and ground state.", "In our tests on five chlorides and bromides, the gap in r²SCAN with a U was up to 1.5 eV too narrow.", "r²SCAN+U+rVV10 can choose the wrong magnetic order, or give one to a crystal that really has none.", "A U can give moments to a compound with one d electron that really has none, as it does the metal SrVO₃, and VO₂, whose ions really pair."], "caution": "The crystal's structure or ground state is in some doubt; see the notes after the results.", "values": {"sites": {"Ti": {"Vzz_1e21_V_per_m2": 8.66, "asymmetry": 0.18, "isotope": "49Ti", "quadrupole_coupling_size_MHz": 51.7, "highest_NQR_line_MHz": 11.0}, "S": {"Vzz_1e21_V_per_m2": 1.06, "asymmetry": 0.0, "isotope": "33S", "quadrupole_coupling_size_MHz": 1.77, "highest_NQR_line_MHz": 0.886}, "Br1": {"Vzz_1e21_V_per_m2": -0.96, "asymmetry": 0.0, "Vzz_axis": "along c", "isotope": "79Br", "quadrupole_coupling_size_MHz": 7.17, "highest_NQR_line_MHz": 3.59}, "Br2": {"Vzz_1e21_V_per_m2": -17.5, "asymmetry": 0.43, "Vzz_axis": "at 88° to its shortest bond (to Ti)", "isotope": "79Br", "quadrupole_coupling_size_MHz": 131, "highest_NQR_line_MHz": 67.3}, "Br3": {"Vzz_1e21_V_per_m2": -17.4, "asymmetry": 0.05, "Vzz_axis": "at 89° to its shortest bond (to Ti)", "isotope": "79Br", "quadrupole_coupling_size_MHz": 130, "highest_NQR_line_MHz": 65.1}}}, "structure": {"cell": {"a": 7.426, "c": 6.135}, "sites": [["Ti", "3d", 0.1591, 0.8409, 0], ["S", "1a", 0, 0, 0.209], ["Br", "1b", "1/3", "2/3", 0.7489], ["Br", "3d", 0.4969, 0.5031, 0.2322], ["Br", "3d", 0.8367, 0.1633, 0.7461]], "relaxed_in": "r²SCAN+U+rVV10 (U = 1.4 eV on Ti)", "starting_structure": "a calculated one, made by putting other elements into a structure from the Materials Project or the Crystallography Open Database and relaxing it with the learned potential PET-OMat"}, "ground_state": {"method": "r²SCAN+U+rVV10", "program": "dft", "energy_above_hull_meV_per_atom": 15, "magnetic_order": "ferromagnetic", "kind_of_order_is_decided_in_this_method": false}, "notes_on_the_results": {"notes": ["By Löwdin's projections, Br1's p orbital along the axis of Vzz holds 1.81 electrons, and the two across it 1.80 each on average; Br2's p orbital along the axis of Vzz holds 1.89 electrons, and the two across it 1.75 each on average; Br3's p orbital along the axis of Vzz holds 1.89 electrons, and the two across it 1.75 each on average. These counts move charge from anions to cations, so they compare only between sites with like neighbours, and to about 0.03 electron. In our tests an imbalance of under 0.2 electron followed the gradient poorly.", "The remaining notes are on the crystal's structure and ground state.", "The electrons with a U may settle in several states, and this is the lowest that a search found in this cell."]}, "run_times": {"this_property": ["r²SCAN+U+rVV10 single point with electric field gradients (22 atoms, 108 k-points, spin-polarised): 2.7 min on 16 vCPUs (Intel Xeon).", "r²SCAN+U+rVV10 single point (22 atoms, 108 k-points, spin-polarised): 5.2 min on 16 vCPUs (Intel Xeon).", "Together these used 2.1 vCPU-hours."]}}